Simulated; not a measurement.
{"formula": "TiPt2Ga2", "space_group": "Pmmn", "property": "electric field gradients and quadrupole couplings", "method": {"name": "r²SCAN", "program": "dft", "known_error": "These runs use's own PAW data, which differ from the ground state's."}, "notes": ["The gradients are for atoms at rest. Vzz is the tensor's principal value of largest size. A coupling is the size of eQVzz/h, for the isotope's tabulated quadrupole moment Q (Stone, IAEA, INDC(NDS)-0833, 2021). A site's number counts its element's sites in the structure's order.", "Spin–orbit coupling is left out, which can move the gradients at and beside Pt. In our tests it moved some heavy elements' by next to nothing, and Bi's in Bi₂Se₃ by over half."], "caution": "Some of these results are doubtful; see the notes after them.", "structure": {"origin_choice": 2, "cell": {"a": 4.251, "b": 4.265, "c": 9.211}, "sites": [["Ti", "2a", 0.25, 0.25, 0.1846], ["Pt", "2b", 0.25, 0.75, 0.3387], ["Pt", "2b", 0.25, 0.75, 0.9756], ["Ga", "2a", 0.25, 0.25, 0.5035], ["Ga", "2a", 0.25, 0.25, 0.8186]], "relaxed_in": "r²SCAN", "starting_structure": "a calculated one from the Alexandria database"}, "values": {"sites": {"Ti": {"Vzz_1e21_V_per_m2": -2.5, "asymmetry": 0.44, "isotope": "49Ti", "quadrupole_coupling_size_MHz": 14.9, "highest_NQR_line_MHz": 3.13}, "Pt1": {"Vzz_1e21_V_per_m2": -9.54, "asymmetry": 0.2, "Vzz_axis": "along a"}, "Pt2": {"Vzz_1e21_V_per_m2": -11.3, "asymmetry": 0.95, "Vzz_axis": "along b"}, "Ga1": {"Vzz_1e21_V_per_m2": 3.99, "asymmetry": 0.4, "isotope": "69Ga", "quadrupole_coupling_size_MHz": 16.5, "highest_NQR_line_MHz": 8.47}, "Ga2": {"Vzz_1e21_V_per_m2": -3.72, "asymmetry": 0.7, "isotope": "69Ga", "quadrupole_coupling_size_MHz": 15.4, "highest_NQR_line_MHz": 8.29}}}, "ground_state": {"method": "r²SCAN", "program": "dft", "energy_above_hull_meV_per_atom": 39, "magnetic_order": "none"}, "notes_on_the_results": {"notes": ["By Löwdin's projections in the DFT code, Pt1's d orbitals hold 8.93 electrons, and dxy + dx²−y² − (dxz + dyz)/2 − dz² is 0.00, with z along the axis of Vzz; Pt2's d orbitals hold 8.97 electrons, and dxy + dx²−y² − (dxz + dyz)/2 − dz² is −0.04, with z along the axis of Vzz. These counts move charge from anions to cations, so they compare only between sites with like neighbours, and to about 0.03 electron. A positive imbalance makes Vzz more positive, but uneven p orbitals, which aren't counted, often outweigh it.", "The gradient at Pt1 and Pt2 is what is left of large parts that cancel.", "At Ti, Ga1 and Ga2, a coarser mesh of k-points may change the gradient by up to a quarter, or by 0.04 × 10²¹ V/m² where it is small.", "We haven't compared a gradient at Pt1 and Pt2 with measurement, so the known error doesn't cover it.", "Where the asymmetry is near 1, Vzz's sign and axis say little."]}, "run_times": {"this_property": ["r²SCAN single point with electric field gradients (10 atoms, 2,352 k-points): 2.4 min on 4 vCPUs (Intel Xeon).", "r²SCAN single point with electric field gradients on a coarser k-mesh as a check (10 atoms, 1,100 k-points): 62 s on 4 vCPUs (Intel Xeon).", "r²SCAN single point (10 atoms, 512 k-points): 41 s on 4 vCPUs (AMD EPYC).", "Together these used 16 vCPU-minutes."]}}